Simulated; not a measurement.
{"formula": "Rb2PbUTe4", "space_group": "P2/m", "property": "refractive index and optical absorption", "method": {"name": "r²SCAN+rVV10 by independent particles, moved to HSE06's gap, without excitons, local fields, phonons or spin–orbit coupling", "program": "dft", "known_error": "We have no test on magnets, and in our tests on 54 other crystals with direct gaps over 1.2 eV, it missed the refractive index measured below the gap by 3% on average."}, "notes": ["Spin–orbit coupling, which is left out, splits a partly filled f shell, and may change the gap and this spectrum markedly.", "The onsets share the error of HSE06's gap. We have no test on such magnets, and in our tests on four magnetic dioxides of actinides HSE06 missed the measured gap by 0.3 eV on average.", "The remaining notes are on the crystal's structure and ground state.", "A partly filled 5f shell has several states in r²SCAN, and a calculation can end in one that is up to 0.1 eV per atom above the lowest, with another gap and another ranking of the magnetic orders.", "The ground state's moments on uranium are the spins alone, without the orbital moments that spin–orbit coupling brings. The real moments on uranium, and their order, may be quite different, or they may vanish.", "With moments on an open 5f shell, the gap in r²SCAN+rVV10 was typically one to two thirds of HSE06's in our tests, both without spin–orbit coupling, which may narrow them.", "With spin–orbit coupling a gap in r²SCAN+rVV10 is usually too narrow, so it needn't be nearer the real one than the gap without.", "r²SCAN+rVV10 can choose the wrong magnetic order, or give one to a crystal that really has none."], "caution": "The crystal's structure or ground state is in some doubt; see the notes after the results.", "structure": {"cell": {"a": 8.045, "b": 4.627, "c": 8.735, "beta": 107.33}, "sites": [["Rb", "1a", 0, 0, 0], ["Rb", "1e", 0.5, 0.5, 0], ["Pb", "1f", 0, 0.5, 0.5], ["U", "1g", 0.5, 0, 0.5], ["Te", "2m", 0.2545, 0, 0.7048], ["Te", "2n", 0.2784, 0.5, 0.2975]], "relaxed_in": "r²SCAN+rVV10", "starting_structure": "a calculated one from the Alexandria database"}, "values": {"refractive_index_at_long_wavelengths": 2.61, "electronic_permittivity": 6.84, "refractive_index_at_589_nm": 3.12, "refractive_index_at_589_nm_by_polarisation": {"perpendicular to the ab plane": 2.66, "along a": 3.21, "along b": 3.43}, "birefringence_at_long_wavelengths": 0.298, "birefringence_at_589_nm": 0.766, "abbe_number": null, "onset_of_direct_absorption_at_1_per_μm_eV": 1.94, "onset_above_band_gap_eV": 0.38, "onset_of_direct_absorption_at_10_per_μm_eV": 2.31, "direct_absorption_at_589_nm_per_μm": 1.7, "efficiency_of_an_ideal_solar_cell_0.5_μm_thick_by_direct_absorption_percent": 18.8}, "ground_state": {"method": "r²SCAN+rVV10", "program": "dft", "energy_above_hull_meV_per_atom": 0, "magnetic_order": "antiferromagnetic", "kind_of_order_is_decided_in_this_method": false}, "notes_on_the_results": {"notes": ["Every transition is moved up by 0.78 eV, which makes the least direct gap 1.56 eV, as in HSE06. That is also its band gap.", "The transition across r²SCAN+rVV10's least direct gap is forbidden or nearly so: its Kane energy 2|p|²/m is under 0.01 eV. The first transition at that point whose mean Kane energy is 1 eV or more lies 1.55 eV higher.", "Direct absorption that is under 1 per μm, but can still matter in a thick piece, begins at the least direct gap of 1.56 eV.", "Some polarisation reaches 1 per μm at 1.90 eV, and at 2.14 eV all of them do, a spread of 0.24 eV. The first polarisation lies along b and the last at 4° from c, 90° apart. In between, the strongest absorption falls back to 1.3 per μm, at 2.05 eV.", "Up to 9 eV, the mean ε₂, smoothed by 0.1 eV, has peaks of 3.1 at 2.4 eV and 11 at 4.4 eV.", "Light of 589 nm lies above the direct gap, so the index there is the real part of a complex one, which we haven't tested and which can change fast with the wavelength. The mean index doesn't rise from 656 nm to 486, where it is 2.95 and 2.85, so it has no Abbe number.", "Sunlight (AM1.5G) offers 27.0 mA/cm² above the band gap of 1.56 eV, of which a film 500 nm thick on a mirror, with no reflection at its front, absorbs 16.4. With only the radiative loss of a perfect absorber with that gap, a film's efficiency would be 18.8%. That is as uncertain as the absorption near the edge.", "The shift exceeds the gap that it corrects, so the strength of the absorption near the edge is uncertain. Where that absorption is strong, the index is uncertain too, even at long wavelengths. In a magnet one shift for all transitions is crude, and those within an ion's own shell, which colour many such crystals, are missing. With Pb and uranium, spin–orbit coupling could lower the edge by anything from almost nothing to about 1.2 eV, and no value from this spectrum is corrected for that. If p, d or f levels of Pb, uranium and Te form a band edge, spin–orbit coupling mixes them, which can brighten a weak or forbidden transition, though not one that parity forbids, and can shrink the spread between polarisations. r²SCAN+rVV10 misplaces the f levels of uranium, so the transitions from or to them are unreliable.", "The remaining notes are on the crystal's structure and ground state.", "The magnetic order is undecided, since the lowest states are too close to rank with confidence."]}, "run_times": {"this_property": ["HSE06 single point with band energies, 2 runs (16 atoms, 18 k-points, bands at 10 k-points, spin-polarised): 14 to 38 min each on 32 vCPUs (Intel Xeon).", "PBEsol+U single point, 2 runs (16 atoms, 6 k-points, spin-polarised): 22 s to 4.3 min each on 4 vCPUs (Intel Xeon).", "PBEsol+U search for the lowest filling of the orbitals (16 atoms, 6 k-points, spin-polarised, light settings): 4.1 min on 4 vCPUs (Intel Xeon).", "r²SCAN+rVV10 single point with independent-particle optics, 2 runs (16 atoms, 64 k-points, spin-polarised): 2.5 min (1 k-point for the optics, 52 empty bands) and 1.8 h (128 empty bands, k·p interpolation between the k-points) on 16 vCPUs (Intel Xeon).", "Together these used 58 vCPU-hours."]}}